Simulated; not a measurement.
{"formula": "Ca2Au5Al2", "space_group": "P4/mmm", "property": "Mössbauer parameters", "of": {"nucleus": "197Au"}, "method": {"name": "r²SCAN", "program": "dft", "known_error": "Those of linear gold(I) were 11 to 38% too small, and those of square-planar gold(III) up to 1.9 mm/s off, most of all where the measured one is near zero."}, "notes": ["Spin–orbit coupling is left out, which can move the gradients at and beside Au. In our tests it moved some heavy elements' by next to nothing, and Bi's in Bi₂Se₃ by over half.", "The line was fitted to shifts from −1.47 to +2.45 mm/s, so one outside that range may be further off."], "caution": "Some of these results are doubtful; see the notes after them.", "structure": {"cell": {"a": 4.599, "c": 8.646}, "sites": [["Ca", "1a", 0, 0, 0], ["Ca", "1b", 0, 0, 0.5], ["Au", "1c", 0.5, 0.5, 0], ["Au", "4i", 0, 0.5, 0.227], ["Al", "2h", 0.5, 0.5, 0.3473]], "relaxed_in": "r²SCAN", "starting_structure": "a calculated one from the Alexandria database"}, "values": {"sites": {"Au1": {"isomer_shift_mm_per_s": null, "quadrupole_splitting_mm_per_s": -0.31, "Vzz_1e21_V_per_m2": -2.92, "asymmetry": 0, "Vzz_axis": "along c (towards a neighbouring Al)"}, "Au2": {"isomer_shift_mm_per_s": null, "quadrupole_splitting_mm_per_s": -1.57, "Vzz_1e21_V_per_m2": -13.5, "asymmetry": 0.76, "Vzz_axis": "at right angles to c"}}}, "ground_state": {"method": "r²SCAN", "program": "dft", "energy_above_hull_meV_per_atom": 86, "magnetic_order": "none"}, "notes_on_the_results": {"notes": ["The parameters are for atoms at rest. Velocities are for the γ ray of 77.3 keV. The splitting has the sign of eQVzz, for the ground level's tabulated quadrupole moment Q of +547 mb (Stone, IAEA, INDC(NDS)-0833, 2021). A site's number counts its element's sites in the structure's order.", "At Au1 the isomer shift comes out as +2.13 mm/s.", "At Au1, a coarser mesh of k-points changes the quadrupole splitting by 0.04 mm/s.", "At Au2 the isomer shift comes out as +4.89 mm/s.", "By Löwdin's projections in the DFT code, Au1's d orbitals hold 9.70 electrons, and dxy + dx²−y² − (dxz + dyz)/2 − dz² is +0.02, with z along the axis of Vzz; Au2's d orbitals hold 9.68 electrons, and dxy + dx²−y² − (dxz + dyz)/2 − dz² is +0.06, with z along the axis of Vzz. These counts move charge from anions to cations, so they compare only between sites with like neighbours, and to about 0.03 electron. A positive imbalance makes Vzz more positive, but uneven p orbitals, which aren't counted, often outweigh it.", "The isomer shift is against a source in Pt, from the density at the nucleus by a straight line that is fitted to the measured shifts of 12 sites. It misses those by nearly a fifth of their range, so the shift isn't given as a value."]}, "run_times": {"this_property": ["r²SCAN single point with electric field gradients (9 atoms, 2,250 k-points): 52 s on 4 vCPUs (Intel Xeon).", "r²SCAN single point with electric field gradients on a coarser k-mesh as a check (9 atoms, 980 k-points): 20 s on 4 vCPUs (Intel Xeon).", "r²SCAN single point (9 atoms, 486 k-points): 16 s on 4 vCPUs (AMD EPYC).", "Together these used 5.9 vCPU-minutes."]}}